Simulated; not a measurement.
{"formula": "CaAg2CuF6", "space_group": "P2_1/c", "property": "band gap and magnetic moments under pressure", "method": {"name": "r²SCAN, from cells of slightly less and more volume with the shape and atoms relaxed, at 0 K", "program": "dft", "known_error": "In our tests of r²SCAN on nine mostly stiff crystals without moments, the gap's dE/d ln V was on average 1.0 eV from the measured one and its dE/dP 7 meV per GPa, though a soft crystal's error per GPa can be many times that, and those tests say nothing of a magnet's slopes."}, "notes": ["The remaining notes are on the crystal's structure and ground state.", "r²SCAN can choose the wrong magnetic order, or give one to a crystal that really has none."], "caution": "The crystal's structure or ground state is in some doubt; see the notes after the results.", "values": {"gap_slope_with_pressure_meV_per_GPa": -46.6, "gap_slope_with_log_volume_eV": 3.3, "least_direct_gap_slope_with_log_volume_eV": 3.17, "log_moment_slope_with_log_volume": 0.09, "hydrostatic_bulk_modulus_GPa": 70.7}, "structure": {"cell": {"a": 5.627, "b": 5.683, "c": 10.105, "beta": 121.38}, "sites": [["Ag", "4e", 0.2716, 0.0459, 0.7544], ["Ca", "2a", 0, 0, 0], ["Cu", "2d", 0.5, 0, 0.5], ["F", "4e", 0.1392, 0.0439, 0.2486], ["F", "4e", 0.2873, 0.6904, 0.0589], ["F", "4e", 0.3736, 0.2243, 0.056]], "relaxed_in": "r²SCAN", "starting_structure": "a calculated one from the Alexandria database"}, "ground_state": {"method": "r²SCAN", "program": "dft", "energy_above_hull_meV_per_atom": 52, "band_gap_eV": 1.38, "magnetic_order": "ferromagnetic", "kind_of_order_is_decided_in_this_method": false}, "notes_on_the_results": {"notes": ["With 2% less and more volume (steps of 0.02 in ln V), and the shape and atoms relaxed, in the same magnetic order, the pressure changes by +1.51 and −1.32 GPa, which is a bulk modulus of 70.7 GPa. Each 1% of volume changes a by 0.23%, b by 0.25% and c by 0.39%, and the angles too.", "The r²SCAN gap changes by −65 meV when squeezed and by +67 meV when stretched, so dE/d ln V is 3.30 eV and dE/dP is −46.6 meV per GPa.", "The least direct gap changes by −63 meV when squeezed and by +64 meV when stretched, so its dE/d ln V is 3.17 eV and its dE/dP is −44.8 meV per GPa.", "The integral of the spin density's size, which is 0.11 μB per atom, changes by −0.17% when squeezed and by +0.19% when stretched, so d ln m/d ln V is 0.09. The net moment doesn't change.", "The remaining notes are on the crystal's structure and ground state.", "The magnetic order is undecided, since the lowest states are too close to rank with confidence.", "The gap depends on the order: in r²SCAN and on the same k-points, another state, with opposed spins and no net moment, has a gap that is 0.09 eV wider.", "Without a U, the gap in r²SCAN of a compound with moments on an open d shell can be several times too narrow."]}, "run_times": {"this_property": ["r²SCAN relaxation in a fixed cell, 9 runs (20 atoms, 150 k-points, spin-polarised): from 19 s (1 step) to 62 s (5 steps) on 16 vCPUs (AMD EPYC), summing to 6.4 min.", "r²SCAN single point with band energies, 3 runs (20 atoms, 150 k-points, bands at 83 k-points, spin-polarised): 31 to 37 s each on 16 vCPUs (AMD EPYC), summing to 1.7 min.", "Together these used 2.2 vCPU-hours."]}}